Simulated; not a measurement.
{"formula": "CsPbVO4", "space_group": "P2_1/m", "property": "phonon spectrum", "method": {"name": "harmonic phonons by finite displacements in r²SCAN", "program": "Our DFT code for the forces and phonopy 4.13 for the interpolation, with our own scripts for the force constants and sums", "known_error": "In our tests of r²SCAN, 11 of 136 crystals with a measured structure had an imaginary mode, and in 7 crystals whose lowest mode was at 20i to 73i cm⁻¹, VASP's lay within 9 cm⁻¹ of it."}, "notes": ["The LO–TO splitting is from Born charges and ε∞ found by perturbation theory in our DFT code with r²SCAN.", "The optical frequencies at Γ are without the shift of the longitudinal modes.", "The zone's boundary is listed only where a wave doubles the cell.", "A negative frequency is an imaginary one.", "Wavevectors q are in the reciprocal axes of the conventional cell.", "The vibrations are calculated without spin–orbit coupling, which can shift them with such heavy atoms.", "The remaining notes are on the crystal's structure and ground state.", "In a chromate or an alkali metal's vanadate, the gap in r²SCAN can be too wide, as four were by 15 to 23% in our tests.", "With spin–orbit coupling a gap in r²SCAN is usually too narrow, so it needn't be nearer the real one than the gap without."], "caution": "Some of these results are doubtful; see the notes after them.", "structure": {"cell": {"a": 6.522, "b": 6.028, "c": 7.81, "beta": 107.38}, "sites": [["Cs", "2e", 0.2212, 0.25, 0.4503], ["Pb", "2e", 0.2778, 0.25, 0.961], ["V", "2e", 0.7576, 0.25, 0.8384], ["O", "2e", 0.878, 0.25, 0.676], ["O", "2e", 0.9533, 0.25, 0.0411], ["O", "4f", 0.4047, 0.5172, 0.1783]], "relaxed_in": "r²SCAN", "starting_structure": "a calculated one from the Alexandria database"}, "values": {"has_imaginary_modes": null, "highest_frequency_cm-1": 910, "optical_frequencies_at_gamma_cm-1": [34, 37, 47, 47, 49, 62, 68, 81, 84, 87, 112, 112, 129, 131, 137, 138, 145, 208, 209, 213, 229, 324, 327, 327, 334, 340, 366, 376, 379, 406, 435, 738, 738, 777, 778, 813, 822, 871, 878], "highest_longitudinal_frequency_at_gamma_cm-1": 910, "frequencies_at_zone_boundary_cm-1": {"q = (1/2, 0, 1/2)": [-5, 26, 30, 33, 46, 55, 55, 60, 63, 70, 75, 81, 86, 110, 119, 125, 132, 139, 147, 181, 214, 216, 217, 224, 316, 332, 332, 335, 337, 362, 381, 388, 409, 419, 738, 739, 778, 801, 814, 830, 868, 903], "q = (1/2, 0, 0)": [13, 23, 29, 34, 40, 42, 56, 59, 62, 78, 78, 85, 86, 116, 122, 127, 132, 142, 146, 171, 214, 214, 218, 225, 323, 326, 332, 336, 336, 363, 383, 391, 410, 414, 738, 739, 788, 805, 813, 832, 879, 887], "q = (0, 0, 1/2)": [16, 22, 30, 37, 46, 48, 51, 57, 58, 68, 75, 82, 86, 110, 116, 128, 132, 142, 144, 152, 209, 212, 218, 229, 325, 327, 330, 334, 339, 366, 377, 378, 405, 439, 738, 738, 776, 780, 814, 839, 883, 886], "q = (0, 1/2, 0)": [28, 28, 38, 38, 43, 43, 51, 51, 70, 70, 78, 78, 106, 106, 113, 113, 145, 145, 151, 151, 205, 205, 228, 228, 316, 316, 353, 353, 361, 361, 392, 392, 407, 407, 758, 758, 808, 808, 817, 817, 869, 869], "q = (0, 1/2, 1/2)": [33, 33, 41, 41, 48, 48, 62, 62, 66, 66, 75, 75, 104, 104, 119, 119, 141, 141, 151, 151, 205, 205, 226, 226, 315, 315, 353, 353, 364, 364, 387, 387, 407, 407, 759, 759, 792, 792, 824, 824, 871, 871], "q = (1/2, 1/2, 0)": [35, 35, 39, 39, 45, 45, 60, 60, 74, 74, 79, 79, 104, 104, 123, 123, 144, 144, 154, 154, 206, 206, 236, 236, 313, 313, 348, 348, 359, 359, 386, 386, 400, 400, 757, 757, 801, 801, 824, 824, 875, 875], "q = (1/2, 1/2, 1/2)": [36, 36, 39, 39, 56, 56, 62, 62, 69, 69, 77, 77, 103, 103, 123, 123, 144, 144, 154, 154, 208, 208, 231, 231, 313, 313, 348, 348, 360, 360, 385, 385, 406, 406, 756, 756, 800, 800, 821, 821, 874, 874]}, "dispersion_cm-1": {"(ζ, 0, 0)": {"ζ = 0": [0, 0, 0, 34, 39, 47, 47, 49, 62, 68, 81, 84, 88, 112, 124, 129, 131, 137, 145, 174, 208, 209, 229, 230, 326, 327, 327, 333, 340, 366, 376, 392, 406, 436, 738, 738, 778, 807, 813, 832, 878, 891], "ζ = 1/4*": [9, 12, 29, 36, 36, 44, 48, 55, 62, 75, 80, 84, 88, 112, 124, 128, 131, 142, 146, 170, 210, 213, 223, 228, 324, 325, 329, 333, 340, 365, 380, 392, 406, 427, 738, 739, 784, 804, 813, 832, 878, 889], "ζ = 1/2": [13, 23, 29, 34, 40, 42, 56, 59, 62, 78, 78, 85, 86, 116, 122, 127, 132, 142, 146, 171, 214, 214, 218, 225, 323, 326, 332, 336, 336, 363, 383, 391, 410, 414, 738, 739, 788, 805, 813, 832, 879, 887]}, "(0, ζ, 0)": {"ζ = 0": [0, 0, 0, 34, 37, 47, 47, 49, 62, 68, 84, 87, 103, 112, 112, 129, 131, 137, 138, 145, 209, 213, 229, 236, 324, 327, 333, 340, 355, 366, 376, 379, 406, 435, 738, 777, 778, 813, 822, 828, 871, 878], "ζ = 1/6": [6, 11, 28, 35, 37, 46, 50, 53, 61, 65, 82, 87, 104, 110, 111, 127, 135, 138, 139, 148, 207, 211, 229, 235, 321, 322, 337, 345, 361, 365, 377, 381, 405, 431, 741, 775, 783, 812, 821, 827, 870, 876], "ζ = 1/4*": [5, 17, 33, 38, 43, 45, 50, 58, 62, 62, 80, 85, 105, 109, 111, 122, 138, 141, 141, 151, 205, 209, 229, 234, 319, 320, 340, 349, 363, 365, 379, 384, 404, 426, 744, 772, 789, 811, 819, 826, 870, 874], "ζ = 1/2": [28, 28, 38, 38, 43, 43, 51, 51, 70, 70, 78, 78, 106, 106, 113, 113, 145, 145, 151, 151, 205, 205, 228, 228, 316, 316, 353, 353, 361, 361, 392, 392, 407, 407, 758, 758, 808, 808, 817, 817, 869, 869]}, "(0, 0, ζ)": {"ζ = 0": [0, 0, 0, 34, 38, 47, 47, 49, 62, 68, 81, 84, 96, 112, 117, 129, 131, 137, 145, 157, 208, 209, 220, 229, 326, 327, 327, 333, 340, 366, 376, 381, 406, 443, 738, 738, 778, 778, 813, 839, 878, 892], "ζ = 1/4*": [10, 14, 30, 33, 41, 43, 48, 53, 61, 68, 80, 82, 92, 111, 116, 129, 131, 139, 145, 155, 208, 211, 219, 229, 325, 327, 329, 334, 340, 366, 376, 380, 406, 441, 738, 738, 776, 779, 813, 839, 879, 890], "ζ = 1/2": [16, 22, 30, 37, 46, 48, 51, 57, 58, 68, 75, 82, 86, 110, 116, 128, 132, 142, 144, 152, 209, 212, 218, 229, 325, 327, 330, 334, 339, 366, 377, 378, 405, 439, 738, 738, 776, 780, 814, 839, 883, 886]}}, "density_of_states": {"bin_width_cm-1": 50, "percent_of_modes": [14, 16, 15, 3, 10, 0, 9, 10, 4, 0, 0, 0, 0, 0, 2, 5, 6, 5, 0], "percent_imaginary": "<0.1"}, "mean_frequency_cm-1": null, "zero_point_energy_meV_per_atom": null, "vibrational_entropy_J_per_K_mol_atoms": null, "isochoric_heat_capacity_J_per_K_mol_atoms": null}, "ground_state": {"method": "r²SCAN", "program": "our DFT code", "energy_above_hull_meV_per_atom": 10, "magnetic_order": "none"}, "notes_on_the_results": {"notes": ["The force constants are from frozen waves at 8 distinct wavevectors, on a superlattice that is at least 12 Å across. One more wave was calculated, where the interpolation was imaginary. One further wave was calculated apart, and the interpolation doesn't use it.", "It isn't settled whether any mode is imaginary. The lowest calculated mode is 5i cm⁻¹ at q = (1/2, 0, 1/2). That mode's stiffness is within the calculation's noise of zero. It has 73% of its kinetic energy on Pb and 12% on Cs, and moves the atoms mostly along b. Pb moves furthest.", "The sums over the modes don't count as values, since they need every mode to be real, which is in doubt. With every imaginary mode taken as a real one of the same size, the sums over the zone give a mean frequency of 301 cm⁻¹, a zero-point energy of 56.0 meV per atom, and at 298 K an entropy of 30.9 and a heat capacity of 20.0 J/(K·mol of atoms). The lowest gap in the spectrum runs from 193 to 204 cm⁻¹.", "The dispersion's lines are in the reciprocal axes of the conventional cell, and run from Γ up to the wave that doubles the primitive cell. A point with * is interpolated, which is least sure for the lowest branches, and can make a real mode imaginary. At ζ = 0 the longitudinal modes have their shift for that direction. Here the interpolation may well make the lowest modes too soft.", "The remaining notes are on the crystal's structure and ground state.", "The crystal lies 10 meV per atom above another structure of this formula, one built by analogy with a form of CsPbPO₄, in space group Pnma."]}, "run_times": {"this_property": ["Our DFT code, r²SCAN single point, 29 runs (14 atoms): from 16 s (40 k-points) to 48 s (48 k-points) on 4 vCPUs (Intel Xeon), summing to 17 min.", "Our DFT code, r²SCAN single point, 107 runs: from 7 s (28 atoms, 24 k-points) to 2.8 min (84 atoms, 10 k-points) on 16 vCPUs, summing to 47 min.", "Our DFT code, r²SCAN DFPT permittivity and Born charges with their ground state (14 atoms, 36 k-points, further k-points of its own for the field's response): 8 s on 16 vCPUs (AMD EPYC).", "phonopy, phonon spectrum and thermal properties from given force constants (14 atoms): 4 s on 4 vCPUs (AMD EPYC).", "phonopy, phonon density of states from given force constants (14 atoms): 3 s on 4 vCPUs (Intel Xeon).", "phonopy, phonon dispersion from given force constants (14 atoms): 2 s on 4 vCPUs (Intel Xeon).", "Together these used 14 vCPU-hours."]}}